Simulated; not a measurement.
{"formula": "C5H11MnNO6", "space_group": "Cc", "property": "dielectric response", "method": {"name": "r²SCAN+U+rVV10 (U = 1.7 eV on Mn) finite displacements for the vibrations and the Born charges, by forces and Berry phases, and HSE06 perturbation theory for the electronic permittivity, at 0 K, in its magnetic order", "program": "dft", "known_error": "In our tests of this method on magnetic insulators in which HSE06 gave a value, most of them with a U, the electronic permittivity was typically 5% from the measured one (12 crystals, whose mean errors reached 10%), and the static one typically 7% (15, many measured at room temperature, whose mean errors reached 21%), but no tested crystal was molecular or hydrogen-bonded."}, "notes": ["Perturbation theory here doesn't take r²SCAN with spin, so the electronic permittivity is HSE06's, on the same structure.", "Harmonic stretches of bonds to H lie several per cent above the real ones.", "Any group that turns in the real crystal, and would add to the static permittivity, is held here in one orientation.", "The indices and the reflectance, at normal incidence, hold well below the gap and above the vibrations, and the polarisability is by Clausius and Mossotti's relation. A single permittivity is a mean over directions, and the single index and the reflectance follow from the mean electronic permittivity. The principal indices are listed lowest first, and the birefringence is their spread.", "Tensors have x along a and y in the plane of a and b, and a Born tensor is that of the atom at its site's listed position, with a row for each direction of the field. An element's sites are numbered in the structure's order.", "The listed frequencies are harmonic, at Γ and transverse, with each degenerate set given once. Stability away from Γ wasn't calculated.", "The static permittivity is for a cell that keeps its shape, so it leaves out any part from a piezoelectric strain.", "The remaining notes are on the crystal's structure and ground state.", "In our tests on oxides of divalent Mn or Ni, the gap in r²SCAN with a U was mostly too narrow, by up to 1.8 eV.", "r²SCAN+U+rVV10 can choose the wrong magnetic order, or give one to a crystal that really has none."], "caution": "Some of these results are doubtful; see the notes after them.", "structure": {"cell": {"a": 14.338, "b": 8.313, "c": 8.728, "beta": 121.8}, "sites": [["N", "4a", 0.0039, 0.1976, 0.0073], ["H", "4a", 0.0116, 0.3926, 0.8612], ["H", "4a", 0.0631, 0.2072, 0.8339], ["H", "4a", 0.0535, 0.336, 0.5186], ["H", "4a", 0.114, 0.3622, 0.199], ["H", "4a", 0.1129, 0.1676, 0.2863], ["H", "4a", 0.1766, 0.1968, 0.1595], ["H", "4a", 0.2701, 0.0425, 1.0295], ["H", "4a", 0.2964, 0.4369, 0.4468], ["H", "4a", 0.4179, 0.2626, 0.2275], ["H", "4a", 0.4418, 0.2531, 0.5212], ["H", "4a", 0.4914, 0.4265, 0.49], ["Mn", "4a", 0.3025, 0.2514, 0.7679], ["C", "4a", 0.0544, 0.2031, 0.5201], ["C", "4a", 0.1094, 0.2331, 0.1755], ["C", "4a", 0.2655, 0.4752, 0.005], ["C", "4a", 0.3298, 0.0281, 0.514], ["C", "4a", 0.4984, 0.2368, 0.3451], ["O", "4a", 0.1448, 0.1317, 0.6037], ["O", "4a", 0.2515, 0.3331, 0.948], ["O", "4a", 0.2467, 0.4752, 0.622], ["O", "4a", 0.3572, 0.1644, 0.5899], ["O", "4a", 0.3663, 0.03, 0.9237], ["O", "4a", 0.4629, 0.3682, 0.9358]], "relaxed_in": "r²SCAN+U+rVV10 (U = 1.7 eV on Mn)", "starting_structure": "a measured one from the Crystallography Open Database"}, "values": {"static_permittivity": 5.01, "electronic_permittivity": 2.34, "ionic_permittivity": 2.67, "refractive_index": 1.53, "principal_refractive_indices": [1.506, 1.532, 1.554], "birefringence": 0.048, "reflectance_below_the_gap": 0.044, "electronic_polarisability_Å3_per_formula_unit": 16.3, "static_permittivity_tensor": [[4.89, 0, 0.51], [0, 4.6, 0], [0.51, 0, 5.54]], "electronic_permittivity_tensor": [[2.33, 0, -0.03], [0, 2.41, 0], [-0.03, 0, 2.28]], "born_charges_e": [{"site": "N", "mean": -0.66, "tensor": [[-0.71, 0.13, 0.04], [0.12, -0.89, -0.1], [0.05, -0.07, -0.39]]}, {"site": "H1", "mean": 0.06, "tensor": [[0.15, -0.06, 0.03], [-0.04, -0.05, -0.04], [0.04, 0.02, 0.06]]}, {"site": "H2", "mean": 0.06, "tensor": [[0.03, 0.12, 0], [0.08, 0.07, 0.04], [0.05, 0.03, 0.09]]}, {"site": "H3", "mean": 0.0, "tensor": [[0.14, 0.01, -0.01], [-0.01, -0.23, -0.02], [-0.04, 0.01, 0.09]]}, {"site": "H4", "mean": 0.05, "tensor": [[0.15, 0.03, -0.03], [0.07, -0.07, 0.01], [-0.03, -0.05, 0.08]]}, {"site": "H5", "mean": 0.04, "tensor": [[0.07, -0.07, -0.02], [-0.09, 0.06, 0.04], [0.01, 0.07, 0.01]]}, {"site": "H6", "mean": 0.08, "tensor": [[0.01, 0.07, 0.02], [0.05, 0.16, -0.05], [-0.04, -0.03, 0.06]]}, {"site": "H7", "mean": 0.02, "tensor": [[-0.1, 0.15, 0.03], [0.14, 0.07, 0], [0.05, 0.01, 0.1]]}, {"site": "H8", "mean": -0.03, "tensor": [[-0.07, 0.17, 0.12], [0.17, -0.08, -0.1], [0.14, -0.08, 0.06]]}, {"site": "H9", "mean": 0.08, "tensor": [[0.05, 0.04, 0.02], [0.02, 0.13, -0.05], [0, -0.02, 0.06]]}, {"site": "H10", "mean": 0.55, "tensor": [[1.01, 0.43, -0.17], [0.46, 0.48, -0.12], [-0.11, -0.06, 0.16]]}, {"site": "H11", "mean": 0.55, "tensor": [[0.21, 0.02, 0], [-0.04, 1.3, -0.19], [0, -0.1, 0.15]]}, {"site": "Mn", "mean": 2.5, "tensor": [[2.43, 0.38, -0.01], [-0.37, 2.42, 0.05], [0.01, -0.04, 2.64]]}, {"site": "C1", "mean": 1.54, "tensor": [[2.23, -0.02, 1.32], [0.18, 1.25, 0.12], [1.25, 0.01, 1.15]]}, {"site": "C2", "mean": 0.24, "tensor": [[0.18, 0.04, 0.18], [0.04, 0.18, 0.07], [0.23, 0.11, 0.36]]}, {"site": "C3", "mean": 1.61, "tensor": [[1.13, -0.4, -1.0], [-0.39, 2.29, 0.99], [-1.0, 0.91, 1.4]]}, {"site": "C4", "mean": 1.56, "tensor": [[1.34, -0.31, -0.65], [-0.48, 2.19, 1.2], [-0.71, 1.08, 1.16]]}, {"site": "C5", "mean": 0.23, "tensor": [[0.19, -0.06, -0.16], [-0.05, 0.18, 0.14], [-0.24, 0.16, 0.31]]}, {"site": "O1", "mean": -1.36, "tensor": [[-1.87, 0.42, -0.83], [-0.01, -0.96, -0.02], [-0.8, 0.26, -1.23]]}, {"site": "O2", "mean": -1.43, "tensor": [[-0.99, 0.46, 0.37], [0.2, -2.13, -0.53], [0.29, -0.82, -1.19]]}, {"site": "O3", "mean": -1.39, "tensor": [[-1.23, -0.25, 0.67], [-0.53, -1.39, 0.87], [0.72, 0.53, -1.55]]}, {"site": "O4", "mean": -1.48, "tensor": [[-1.23, 0.19, 0.47], [-0.12, -2.08, -0.65], [0.23, -0.84, -1.15]]}, {"site": "O5", "mean": -1.35, "tensor": [[-1.34, -0.27, 0.47], [-0.68, -1.49, 0.8], [0.67, 0.58, -1.23]]}, {"site": "O6", "mean": -1.46, "tensor": [[-1.79, 0.44, -0.86], [0.17, -1.41, -0.02], [-0.82, 0.24, -1.19]]}], "infrared_active_frequencies_cm-1": [52, 60, 63, 76, 76, 81, 88, 92, 99, 101, 103, 107, 109, 110, 114, 129, 131, 134, 136, 140, 144, 151, 152, 161, 166, 168, 168, 171, 177, 180, 184, 187, 190, 191, 192, 199, 202, 207, 213, 214, 219, 227, 228, 236, 239, 244, 246, 261, 262, 299, 306, 309, 337, 349, 351, 408, 410, 789, 791, 793, 793, 798, 800, 908, 909, 946, 947, 1041, 1042, 1061, 1061, 1072, 1073, 1074, 1074, 1075, 1075, 1102, 1103, 1251, 1252, 1287, 1287, 1367, 1368, 1370, 1372, 1380, 1381, 1385, 1387, 1390, 1392, 1394, 1397, 1435, 1435, 1450, 1451, 1454, 1457, 1461, 1462, 1482, 1483, 1500, 1500, 1503, 1504, 1518, 1522, 1586, 1595, 1600, 1615, 1616, 1672, 1681, 1682, 2934, 2936, 2953, 2954, 2975, 2977, 3004, 3008, 3018, 3021, 3059, 3060, 3068, 3069, 3155, 3155, 3159, 3159, 3162, 3162, 3168, 3168], "permittivity_that_each_adds": [0.18, 0.01, 0.03, 0.02, 0.18, 0.02, 0.04, 0.01, 0.06, 0.0, 0.0, 0.0, 0.02, 0.0, 0.02, 0.01, 0.11, 0.09, 0.04, 0.27, 0.03, 0.07, 0.01, 0.12, 0.04, 0.04, 0.01, 0.0, 0.01, 0.01, 0.01, 0.02, 0.01, 0.04, 0.03, 0.03, 0.01, 0.05, 0.05, 0.05, 0.0, 0.04, 0.01, 0.01, 0.0, 0.06, 0.08, 0.0, 0.0, 0.15, 0.11, 0.14, 0.0, 0.01, 0.04, 0.0, 0.0, 0.0, 0.0, 0.01, 0.01, 0.01, 0.0, 0.0, 0.0, 0.0, 0.0, 0.0, 0.0, 0.0, 0.0, 0.0, 0.0, 0.0, 0.0, 0.0, 0.0, 0.0, 0.0, 0.0, 0.0, 0.0, 0.0, 0.0, 0.01, 0.01, 0.0, 0.0, 0.0, 0.01, 0.0, 0.0, 0.0, 0.0, 0.0, 0.0, 0.0, 0.0, 0.0, 0.0, 0.0, 0.0, 0.0, 0.0, 0.0, 0.0, 0.0, 0.0, 0.0, 0.0, 0.0, 0.0, 0.01, 0.03, 0.03, 0.03, 0.0, 0.0, 0.0, 0.0, 0.0, 0.0, 0.0, 0.0, 0.0, 0.0, 0.01, 0.01, 0.0, 0.0, 0.0, 0.0, 0.0, 0.0, 0.0, 0.0, 0.0, 0.0, 0.0, 0.0, 0.0], "other_optical_frequencies_cm-1": [], "highest_polar_longitudinal_frequency_cm-1": 3168}, "ground_state": {"method": "r²SCAN+U+rVV10", "program": "dft", "energy_above_hull_meV_per_atom": 120, "magnetic_order": "antiferromagnetic"}, "notes_on_the_results": {"notes": ["Of the 2.67 that the ions add to the mean permittivity, 0.27 comes from the vibration at 140 cm⁻¹ (kinetic energy 51% O, 24% C and 13% Mn). The lowest vibration that adds 0.1 or more is at 52 cm⁻¹ (47% O, 28% C and 16% H), and adds 0.18. The polar vibrations' mean frequency, weighted by what each adds and taken over inverse squares, is 120 cm⁻¹.", "The lowest optical vibration's kinetic energy is 47% O, 28% C and 16% H, and the highest one's 90% H.", "The lowest vibration at Γ, at 52 cm⁻¹, is too near zero to tell whether the crystal would distort.", "For comparison, the crystal was relaxed again and calculated wholly in PBEsol, with a U of 3.9 eV on Mn, without dispersion forces. Its volume there is 4.0% larger. Its gap on the k-mesh is then 3.78 eV. That gives a mean electronic permittivity of 2.45 and a static one of 5.31, with the lowest vibration at 57 cm⁻¹. That relaxation, and any run in PBEsol with phonons or Berry phases, count in this record's times, but not in its values.", "The remaining notes are on the crystal's structure and ground state.", "In rougher runs, whose k-points may differ, another magnetic order lies only 2.3 meV per Mn above the one that is given, and has a gap in r²SCAN+U+rVV10 that is about 0.4 eV narrower."]}, "run_times": {"this_property": ["r²SCAN+U+rVV10 finite-difference Γ-point phonons with their ground state (48 atoms, 24 k-points, spin-polarised): 59 min on 16 vCPUs (AMD EPYC).", "r²SCAN+U+rVV10 single point with Berry-phase polarisation, 145 runs (48 atoms, 3×3×3 k-mesh, spin-polarised): 12 to 43 s each on 16 vCPUs, summing to 46 min.", "HSE06 single point (48 atoms, 6 k-points, spin-polarised): 43 s on 16 vCPUs (AMD EPYC).", "HSE06 DFPT permittivity and Born charges with their ground state (48 atoms, 6 k-points, further k-points of its own for the field's response, spin-polarised): 9.5 min on 32 vCPUs (Intel Xeon).", "PBEsol+U single point (48 atoms, 24 k-points, spin-polarised): 15 s on 16 vCPUs (AMD EPYC).", "PBEsol+U relaxation, 2 runs (48 atoms, spin-polarised): 48 s (96 k-points, 2 steps) and 56 s (24 k-points, 11 steps) on 16 vCPUs (AMD EPYC).", "PBEsol+U single point with band energies, 2 runs (48 atoms, 96 k-points, spin-polarised): 69 s (bands at 54 k-points) and 70 s (bands at 119 k-points) on 16 vCPUs (AMD EPYC).", "PBEsol+U DFPT Γ-point phonons, permittivity and Born charges with their ground state (48 atoms, 24 k-points, further k-points of its own for the field's response, spin-polarised): 7.1 min on 16 vCPUs (AMD EPYC).", "Together these used 36 vCPU-hours."]}}